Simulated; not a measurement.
{"series": "Permittivity and gap: a (hkl) superlattice of rock-salt MgO and ZnO, with 3 and 1 planes of cations in turn, stress-free", "what_changes": "the layers' plane", "about": "These values are gathered from the members' own records, and the series may have further members that aren't given here. A pair of members is compared in the methods that have both. The methods disagree on it if two put it in opposite orders, each by more than any stated margin, and it's otherwise too close to tell if one is within that margin. Signs are counted likewise. A percentage is null where the mean size is within the margin. Agreement between methods doesn't show that they're right.", "quantities": [{"quantity": "1000 over the static permittivity normal to the layers", "methods_and_checks": ["DFT in VASP at 0 K, in small ordered cells, from structures that the learned potential PET-MAD proposed. Each functional has its own relaxations. Of the checks against measurements that bear on such cells, r²SCAN+rVV10 passed 2 and missed none, as the members' records say. None was of a superlattice. Measured films of about Mg₁₃Be₃O₁₆ have a permittivity of 18 (Lee and others), nearly twice MgO's, which this method misses: r²SCAN+rVV10 gives about 9.6, against MgO's 9.5."], "members": [{"member": "(001)", "r²SCAN+rVV10": 87.4, "PBEsol": 80.9, "LDA": 87.0}, {"member": "(110)", "r²SCAN+rVV10": 87.8, "PBEsol": 81.1, "LDA": 87.2}, {"member": "(111)", "r²SCAN+rVV10": 90.1, "PBEsol": 83.3, "LDA": 89.7}], "agreement": {"margin": 0.7, "all methods": {"on_each_member's_sign": {"agree": 3, "disagree": 0}, "on_each_pair's_order": {"agree": 2, "disagree": 0, "too_close_to_tell": 1}}, "PBEsol against r²SCAN+rVV10": {"on_each_member's_sign": {"agree": 3, "disagree": 0}, "on_each_pair's_order": {"agree": 2, "disagree": 0, "too_close_to_tell": 1}, "mean_difference": -6.67, "mean_absolute_difference_as_percent_of_the_mean_size": 7.5, "mean_absolute_difference_in_changes_between_members_as_percent_of_their_mean_size": 11.1}, "LDA against r²SCAN+rVV10": {"on_each_member's_sign": {"agree": 3, "disagree": 0}, "on_each_pair's_order": {"agree": 2, "disagree": 0, "too_close_to_tell": 1}, "mean_difference": -0.467, "mean_absolute_difference_as_percent_of_the_mean_size": 0.5, "mean_absolute_difference_in_changes_between_members_as_percent_of_their_mean_size": 7.4}}}, {"quantity": "1000 over the mean static permittivity", "methods_and_checks": ["DFT in VASP at 0 K, in small ordered cells, from structures that the learned potential PET-MAD proposed. Each functional has its own relaxations. Of the checks against measurements that bear on such cells, r²SCAN+rVV10 passed 2 and missed none, as the members' records say. None was of a superlattice. Measured films of about Mg₁₃Be₃O₁₆ have a permittivity of 18 (Lee and others), nearly twice MgO's, which this method misses: r²SCAN+rVV10 gives about 9.6, against MgO's 9.5."], "members": [{"member": "(001)", "r²SCAN+rVV10": 85.5, "PBEsol": 77.9, "LDA": 83.8}, {"member": "(110)", "r²SCAN+rVV10": 84.6, "PBEsol": 77.6, "LDA": 83.5}, {"member": "(111)", "r²SCAN+rVV10": 83.5, "PBEsol": 76.4, "LDA": 82.3}], "agreement": {"margin": 0.7, "all methods": {"on_each_member's_sign": {"agree": 3, "disagree": 0}, "on_each_pair's_order": {"agree": 2, "disagree": 0, "too_close_to_tell": 1}}, "PBEsol against r²SCAN+rVV10": {"on_each_member's_sign": {"agree": 3, "disagree": 0}, "on_each_pair's_order": {"agree": 2, "disagree": 0, "too_close_to_tell": 1}, "mean_difference": -7.23, "mean_absolute_difference_as_percent_of_the_mean_size": 8.6, "mean_absolute_difference_in_changes_between_members_as_percent_of_their_mean_size": 30.0}, "LDA against r²SCAN+rVV10": {"on_each_member's_sign": {"agree": 3, "disagree": 0}, "on_each_pair's_order": {"agree": 2, "disagree": 0, "too_close_to_tell": 1}, "mean_difference": -1.33, "mean_absolute_difference_as_percent_of_the_mean_size": 1.6, "mean_absolute_difference_in_changes_between_members_as_percent_of_their_mean_size": 30.0}}}, {"quantity": "the permittivity between fields of ±1 MV/cm normal to the layers", "methods_and_checks": ["DFT in VASP at 0 K, in small ordered cells, from structures that the learned potential PET-MAD proposed. Each functional has its own relaxations. For such cells it has no check against measurements."], "members": [{"member": "(001)", "r²SCAN+rVV10": 11.5, "PBEsol": 12.4, "LDA": 11.5}, {"member": "(110)", "r²SCAN+rVV10": 11.3, "PBEsol": 12.3, "LDA": 11.5}, {"member": "(111)", "r²SCAN+rVV10": 11.1, "PBEsol": 12.0, "LDA": 11.2}], "agreement": {"margin": 0.3, "all methods": {"on_each_member's_sign": {"agree": 3, "disagree": 0}, "on_each_pair's_order": {"agree": 0, "disagree": 0, "too_close_to_tell": 3}}, "PBEsol against r²SCAN+rVV10": {"on_each_member's_sign": {"agree": 3, "disagree": 0}, "on_each_pair's_order": {"agree": 1, "disagree": 0, "too_close_to_tell": 2}, "mean_difference": 0.933, "mean_absolute_difference_as_percent_of_the_mean_size": 8.3, "mean_absolute_difference_in_changes_between_members_as_percent_of_their_mean_size": null}, "LDA against r²SCAN+rVV10": {"on_each_member's_sign": {"agree": 3, "disagree": 0}, "on_each_pair's_order": {"agree": 0, "disagree": 0, "too_close_to_tell": 3}, "mean_difference": 0.1, "mean_absolute_difference_as_percent_of_the_mean_size": 0.9, "mean_absolute_difference_in_changes_between_members_as_percent_of_their_mean_size": null}}}, {"quantity": "the gap, in eV", "methods_and_checks": ["DFT in VASP at 0 K, in small ordered cells, from structures that the learned potential PET-MAD proposed. Each functional has its own relaxations, but for the hybrids and any G₀W₀, which are on the r²SCAN+rVV10 structures. Of the checks against measurements that bear on such cells, HSE06 passed 1 and missed none, as the members' records say. None was of a superlattice."], "members": [{"member": "(001)", "r²SCAN+rVV10": 3.39, "PBEsol": 2.57, "LDA": 2.83, "HSE06": 4.59, "dielectric-dependent hybrid": 5.59}, {"member": "(110)", "r²SCAN+rVV10": 3.8, "PBEsol": 2.94, "LDA": 3.22, "HSE06": 4.97, "dielectric-dependent hybrid": 6.0}, {"member": "(111)", "r²SCAN+rVV10": 4.15, "PBEsol": 3.28, "LDA": 3.59, "HSE06": 5.29, "dielectric-dependent hybrid": 6.36}], "agreement": {"margin": 0.02, "all methods": {"on_each_member's_sign": {"agree": 3, "disagree": 0}, "on_each_pair's_order": {"agree": 3, "disagree": 0}}, "PBEsol against r²SCAN+rVV10": {"on_each_member's_sign": {"agree": 3, "disagree": 0}, "on_each_pair's_order": {"agree": 3, "disagree": 0}, "mean_difference": -0.85, "mean_absolute_difference_as_percent_of_the_mean_size": 22.5, "mean_absolute_difference_in_changes_between_members_as_percent_of_their_mean_size": 6.6}, "LDA against r²SCAN+rVV10": {"on_each_member's_sign": {"agree": 3, "disagree": 0}, "on_each_pair's_order": {"agree": 3, "disagree": 0}, "mean_difference": -0.567, "mean_absolute_difference_as_percent_of_the_mean_size": 15.0, "mean_absolute_difference_in_changes_between_members_as_percent_of_their_mean_size": 2.6}, "HSE06 against r²SCAN+rVV10": {"on_each_member's_sign": {"agree": 3, "disagree": 0}, "on_each_pair's_order": {"agree": 3, "disagree": 0}, "mean_difference": 1.17, "mean_absolute_difference_as_percent_of_the_mean_size": 31.0, "mean_absolute_difference_in_changes_between_members_as_percent_of_their_mean_size": 7.9}, "dielectric-dependent hybrid against r²SCAN+rVV10": {"on_each_member's_sign": {"agree": 3, "disagree": 0}, "on_each_pair's_order": {"agree": 3, "disagree": 0}, "mean_difference": 2.2, "mean_absolute_difference_as_percent_of_the_mean_size": 58.3, "mean_absolute_difference_in_changes_between_members_as_percent_of_their_mean_size": 1.3}}}]}